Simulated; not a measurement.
{"series": "Exchange of OtBu in M(OtBu)3 with H2S, in the gas", "what_changes": "the central atom, M", "about": "These values are gathered from the members' own records, and the series may have further members that aren't given here. A pair of members is compared in the methods that have both. The methods disagree on it if two put it in opposite orders, each by more than any stated margin, and it's otherwise too close to tell if one is within that margin. Signs are counted likewise. A percentage is null where the mean size is within the margin. Agreement between methods doesn't show that they're right.", "quantities": [{"quantity": "the reaction's enthalpy at 298 K, in kJ/mol", "methods_and_checks": ["Single points, in Gaussian bases, on PBE0-D3(BJ) structures, with shared vibrational and spin–orbit terms. CCSD(T) is in a triple-zeta basis, with MP2's correction to quadruple zeta. A member may never have been made. The check that follows covers only the members that are marked as within it. On 30 measured exchange enthalpies (nearly all the mean, per ligand, of replacing all of a centre's halides, methyls or hydrides with HF or water), ωB97M-V is off by a mean of 5 kJ/mol (11%), and passes the marks that were set beforehand."], "members": [{"member": "B(OtBu)3", "ωB97M-V": 70.9, "PBE0-D3(BJ)": 58.9, "r²SCAN-D4": 64.8, "ωB97M(2)": 67.3, "CCSD(T)": 69.7}, {"member": "Al(OtBu)3", "ωB97M-V": 30.1, "PBE0-D3(BJ)": 20.2, "r²SCAN-D4": 27.4, "ωB97M(2)": 28.2, "CCSD(T)": 30.4}, {"member": "Ga(OtBu)3", "ωB97M-V": -24.3, "PBE0-D3(BJ)": -33.0, "r²SCAN-D4": -25.9, "ωB97M(2)": -22.5, "CCSD(T)": -21.1}, {"member": "In(OtBu)3", "ωB97M-V": -52.5, "PBE0-D3(BJ)": -60.6, "r²SCAN-D4": -50.9, "ωB97M(2)": -49.2, "CCSD(T)": -48.6}], "agreement": {"margin": 4.0, "all methods": {"on_each_member's_sign": {"agree": 4, "disagree": 0}, "on_each_pair's_order": {"agree": 6, "disagree": 0}}, "PBE0-D3(BJ) against ωB97M-V": {"on_each_member's_sign": {"agree": 4, "disagree": 0}, "on_each_pair's_order": {"agree": 6, "disagree": 0}, "mean_difference": -9.68, "mean_absolute_difference_as_percent_of_the_mean_size": 21.8, "mean_absolute_difference_in_changes_between_members_as_percent_of_their_mean_size": 3.0}, "r²SCAN-D4 against ωB97M-V": {"on_each_member's_sign": {"agree": 4, "disagree": 0}, "on_each_pair's_order": {"agree": 6, "disagree": 0}, "mean_difference": -2.2, "mean_absolute_difference_as_percent_of_the_mean_size": 6.7, "mean_absolute_difference_in_changes_between_members_as_percent_of_their_mean_size": 5.7}, "ωB97M(2) against ωB97M-V": {"on_each_member's_sign": {"agree": 4, "disagree": 0}, "on_each_pair's_order": {"agree": 6, "disagree": 0}, "mean_difference": -0.1, "mean_absolute_difference_as_percent_of_the_mean_size": 6.0, "mean_absolute_difference_in_changes_between_members_as_percent_of_their_mean_size": 5.7}, "CCSD(T) against ωB97M-V": {"on_each_member's_sign": {"agree": 4, "disagree": 0}, "on_each_pair's_order": {"agree": 6, "disagree": 0}, "mean_difference": 1.55, "mean_absolute_difference_as_percent_of_the_mean_size": 4.8, "mean_absolute_difference_in_changes_between_members_as_percent_of_their_mean_size": 4.3}}}, {"quantity": "the saddle point's enthalpy over the separate reactants at 298 K, in kJ/mol", "methods_and_checks": ["Single points, in Gaussian bases, on PBE0-D3(BJ) structures, with shared vibrational and spin–orbit terms. CCSD(T) is in a triple-zeta basis, with MP2's correction to quadruple zeta. A member may never have been made. The check that follows covers only the members that are marked as within it. A check on 9 measured activation energies (of β-hydride elimination from alkyls of B, Al and Ga, and of the decay of SiH4, Si2H6 and GeH4) missed its marks, as only 5 gave a saddle in PBE0. With ωB97M-V added for such saddles, 9 of the same cases give one, and ωB97M-V is off by a mean of 10 kJ/mol (6.3%), and most on Si2H6, whose saddle lies under its products. Its changes between like molecules are 83% off, and too few are clear for a verdict. Any complex of the two reactants isn't calculated here. Where a Lewis acid meets a base such as NH3 or H2O, the barrier from their complex can be higher by 100 kJ/mol or more."], "members": [{"member": "B(OtBu)3", "ωB97M-V": 117.1, "PBE0-D3(BJ)": 104.6, "r²SCAN-D4": 103.7, "ωB97M(2)": 121.7, "CCSD(T)": 122.6}, {"member": "Al(OtBu)3", "note": "The saddle lies below the separate reactants, which first bind to each other. In enthalpy the saddle lies below the separate products, so parting those takes more than this barrier.", "ωB97M-V": -23.4, "PBE0-D3(BJ)": -39.9, "r²SCAN-D4": -40.6, "ωB97M(2)": -21.1, "CCSD(T)": -21.0}, {"member": "Ga(OtBu)3", "note": "The saddle lies below the separate reactants, which first bind to each other.", "ωB97M-V": -19.6, "PBE0-D3(BJ)": -32.7, "r²SCAN-D4": -35.2, "ωB97M(2)": -17.4}, {"member": "In(OtBu)3", "note": "The saddle lies below the separate reactants, which first bind to each other.", "ωB97M-V": -43.4, "PBE0-D3(BJ)": -52.0, "r²SCAN-D4": -53.8, "ωB97M(2)": -41.6}], "agreement": {"margin": 4.0, "all methods": {"on_each_member's_sign": {"agree": 4, "disagree": 0}, "on_each_pair's_order": {"agree": 5, "disagree": 0, "too_close_to_tell": 1}}, "PBE0-D3(BJ) against ωB97M-V": {"on_each_member's_sign": {"agree": 4, "disagree": 0}, "on_each_pair's_order": {"agree": 5, "disagree": 0, "too_close_to_tell": 1}, "mean_difference": -12.7, "mean_absolute_difference_as_percent_of_the_mean_size": 24.9, "mean_absolute_difference_in_changes_between_members_as_percent_of_their_mean_size": 5.0}, "r²SCAN-D4 against ωB97M-V": {"on_each_member's_sign": {"agree": 4, "disagree": 0}, "on_each_pair's_order": {"agree": 5, "disagree": 0, "too_close_to_tell": 1}, "mean_difference": -14.1, "mean_absolute_difference_as_percent_of_the_mean_size": 27.8, "mean_absolute_difference_in_changes_between_members_as_percent_of_their_mean_size": 4.7}, "ωB97M(2) against ωB97M-V": {"on_each_member's_sign": {"agree": 4, "disagree": 0}, "on_each_pair's_order": {"agree": 5, "disagree": 0, "too_close_to_tell": 1}, "mean_difference": 2.73, "mean_absolute_difference_as_percent_of_the_mean_size": 5.4, "mean_absolute_difference_in_changes_between_members_as_percent_of_their_mean_size": 1.8}, "CCSD(T) against ωB97M-V": {"on_each_member's_sign": {"agree": 2, "disagree": 0}, "on_each_pair's_order": {"agree": 1, "disagree": 0}, "mean_difference": 3.95, "mean_absolute_difference_as_percent_of_the_mean_size": 5.6, "mean_absolute_difference_in_changes_between_members_as_percent_of_their_mean_size": 2.2}}}]}